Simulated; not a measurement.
{"formula": "Ti4Fe2O", "space_group": "Fd-3m", "property": "magnetic moments under pressure", "method": {"name": "r²SCAN, from cells of slightly less and more volume with the shape and atoms relaxed, at 0 K", "program": "dft", "known_error": "In our tests of r²SCAN on three strongly magnetic metals, the net moment's fall with pressure was within 12% of the measured one in two of them, but three times too small in YFe₂, and in 29 crystals whose d ln m/d ln V was 1 or more, another meta-GGA found no magnetic order in half, and typically differed by a factor of two in the rest."}, "notes": ["The remaining notes are on the crystal's structure and ground state.", "r²SCAN can give a metal moments that are too large, or that the real one lacks, and can choose the wrong order."], "values": {"log_moment_slope_with_log_volume": 2.54, "hydrostatic_bulk_modulus_GPa": 159}, "structure": {"origin_choice": 2, "cell": {"a": 11.317}, "sites": [["Ti", "16c", 0, 0, 0], ["Ti", "48f", 0.438, 0.125, 0.125], ["Fe", "32e", 0.2087, 0.2087, 0.2087], ["O", "16d", 0.5, 0.5, 0.5]], "relaxed_in": "r²SCAN", "starting_structure": "a measured one from the Crystallography Open Database"}, "ground_state": {"method": "r²SCAN", "program": "dft", "energy_above_hull_meV_per_atom": 25, "magnetic_order": "ferrimagnetic"}, "notes_on_the_results": {"notes": ["With 2% less and more volume (steps of 0.02 in ln V), and the shape and atoms relaxed, in the same magnetic order, the pressure changes by +3.31 and −3.04 GPa, which is a bulk modulus of 159 GPa.", "The integral of the spin density's size, which is 0.96 μB per atom, changes by −5.18% when squeezed and by +5.00% when stretched, so d ln m/d ln V is 2.54. The net moment changes by −0.013 and +0.014 μB per formula unit."]}, "run_times": {"this_property": ["r²SCAN relaxation in a fixed cell, 3 runs (28 atoms, 6×6×6 k-mesh, spin-polarised): from 33 s (2 steps) to 45 s (3 steps) on 16 vCPUs (AMD EPYC), summing to 2.0 min."]}}